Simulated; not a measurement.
{"material": "amorphous Ge₁O₁.₇₁N₀.₁₉ on Si", "family": "amorphous insulators on silicon, germanium and other cubic channels", "design": {"channel": "Si", "host": "Ge", "guest": null, "share": 0.1, "nitrogen": 0.1}, "what": "one periodic stack of amorphous Ge₁O₁.₇₁N₀.₁₉ and Si(001), with two interfaces", "formula": "Ge44N10O89Si88", "method": "A stack is periodic, with two abrupt interfaces on Si(001), and has no native oxide, interlayer, hydrogen or fixed charge. The insulator has just enough extra anions to take the electrons of the faces' cut bonds. The insulator was melted and quenched between the faces by the learned potential PET-MAD, with every mass set to 25 u, under restraints that keep the channel whole, its back bonds free of anions, the anions apart and the film unpolarised. Then r²SCAN relaxed it for up to about eight steps at one k-point, with the channel's inner planes held, and lined up the two sides by the potentials at their atoms. The insulator's edges are medians over 6 cells of the glass alone, which PET-MAD quenched and r²SCAN relaxed. They are from PBE0 with 1/ε∞ of exact exchange, in one snapshot of PET-MAD's zero-point and 300 K vibrations. The channel's edges are HSE06's at r²SCAN's lattice, with the valence edge raised as spin–orbit coupling raises r²SCAN's. The code is our DFT code, but for the channel's lattice and spin–orbit shift and the glass's ε∞, which are VASP's.", "check_against_measurements": {"summary": "This method failed its check, against internal photoemission from one group on 12 channels and photoemission from seven groups on silicon. Between channels, a change in the insulator's conduction edge over the channel's valence edge was 0.68 eV off (root mean square), where 0.5 was allowed and predicting no change gives 0.70. A change of insulator was 0.69 eV off for electrons, against 0.64, and 0.87 for holes, against 0.92. Without silica, both were about twice as far off as predicting no change. Against internal photoemission, the conduction edges of insulators other than silica lay 0.5 eV too low on silicon, on average, and 0.5 eV too high on germanium. Barriers for holes were 0.7 eV too high on average, and Al₂O₃'s and HfO₂'s on silicon 0.9 to 2.3 eV too high. Nine of the alloy channels weren't compared, SiGe among them. The channel's gap, which the barrier for electrons subtracts, is unchecked, as are the density, the permittivity and the bonds.", "properties": {}}, "caveats": ["The potential feels no long-range field, and it sets where the ions near the interface end up, and so the interface's dipole. Melting eight pairs again in r²SCAN moved their mean barriers by up to 0.7 eV, and the standard errors leave that out.", "A stack has a gap if r²SCAN gives it over 0.3 eV at its one k-point. The others are averaged in, and the mean is unsound if they are the majority.", "By our own rule, a cell is partly crystallised if its cations' strongest Bragg peak is over half a perfect crystal's. Glassy ones have 0.15 to 0.4 of it, and some lie between.", "The hybrid's gaps of these glasses can miss those of real films by about 2 eV either way. Silica's is 9.9 eV against a measured 8.9 (Afanas'ev and Stesmans, 2000)."], "this_stack": {"electron_barrier_ev": null, "hole_barrier_ev": null, "r2scan_gap_at_one_k_point_ev": 0.041}, "mean_of_all_stacks": {"electron_barrier_ev": null, "hole_barrier_ev": null, "percent_with_a_gap": 40.0}, "partly_crystallised": false, "strongest_bragg_peak_of_the_cations": 0.235, "mean_atom_of_the_channel_faces": {"bonds_to_insulator_anions": 2.062, "bonds_to_insulator_cations": 0.062, "bonds_along_the_face": 0.0, "share_with_under_four_bonds": 0.0}, "largest_force_left_ev_angstrom": 0.151, "quench_ps": 14.4, "structure_from_learned_potential": {"lattice_angstrom": [[10.88, 0.0, 0.0], [0.0, 10.88, 0.0], [0.0, 0.0, 33.212]], "sites_fractional": [["Si", 0.977, 0.9916, 0.4066], ["Si", 0.2887, 0.2797, 0.4106], ["Si", 0.9818, 0.4629, 0.406], ["Si", 0.2557, 0.7693, 0.4114], ["Si", 0.5374, 0.033, 0.414], ["Si", 0.7593, 0.2486, 0.4126], ["Si", 0.4849, 0.4939, 0.4103], ["Si", 0.7766, 0.7737, 0.4113], ["Si", 0.1325, 0.367, 0.3673], ["Si", 0.3868, 0.1273, 0.3713], ["Si", 0.1309, 0.8877, 0.3685], ["Si", 0.3668, 0.6276, 0.3696], ["Si", 0.6296, 0.3779, 0.3718], ["Si", 0.8699, 0.1288, 0.3656], ["Si", 0.6246, 0.8761, 0.3715], ["Si", 0.8818, 0.6256, 0.3708], ["Si", 0.0027, 0.2472, 0.3268], ["Si", 0.2558, 0.0095, 0.3284], ["Si", 0.005, 0.7537, 0.329], ["Si", 0.2497, 0.5008, 0.3273], ["Si", 0.5051, 0.2548, 0.3288], ["Si", 0.7468, 0.9973, 0.3274], ["Si", 0.4992, 0.7504, 0.3296], ["Si", 0.7511, 0.5039, 0.3294], ["Si", 0.125, 0.125, 0.2866], ["Si", 0.375, 0.375, 0.2866], ["Si", 0.125, 0.625, 0.2866], ["Si", 0.375, 0.875, 0.2866], ["Si", 0.625, 0.125, 0.2866], ["Si", 0.875, 0.375, 0.2866], ["Si", 0.625, 0.625, 0.2866], ["Si", 0.875, 0.875, 0.2866], ["Si", 0.0, 0.0, 0.2457], ["Si", 0.25, 0.25, 0.2457], ["Si", 0.0, 0.5, 0.2457], ["Si", 0.25, 0.75, 0.2457], ["Si", 0.5, 0.0, 0.2457], ["Si", 0.75, 0.25, 0.2457], ["Si", 0.5, 0.5, 0.2457], ["Si", 0.75, 0.75, 0.2457], ["Si", 0.125, 0.375, 0.2047], ["Si", 0.375, 0.125, 0.2047], ["Si", 0.125, 0.875, 0.2047], ["Si", 0.375, 0.625, 0.2047], ["Si", 0.625, 0.375, 0.2047], ["Si", 0.875, 0.125, 0.2047], ["Si", 0.625, 0.875, 0.2047], ["Si", 0.875, 0.625, 0.2047], ["Si", 0.0, 0.25, 0.1638], ["Si", 0.25, 0.0, 0.1638], ["Si", 0.0, 0.75, 0.1638], ["Si", 0.25, 0.5, 0.1638], ["Si", 0.5, 0.25, 0.1638], ["Si", 0.75, 0.0, 0.1638], ["Si", 0.5, 0.75, 0.1638], ["Si", 0.75, 0.5, 0.1638], ["Si", 0.125, 0.125, 0.1228], ["Si", 0.375, 0.375, 0.1228], ["Si", 0.125, 0.625, 0.1228], ["Si", 0.375, 0.875, 0.1228], ["Si", 0.625, 0.125, 0.1228], ["Si", 0.875, 0.375, 0.1228], ["Si", 0.625, 0.625, 0.1228], ["Si", 0.875, 0.875, 0.1228], ["Si", 0.0016, 0.9998, 0.081], ["Si", 0.2491, 0.2508, 0.0792], ["Si", 0.9991, 0.501, 0.0813], ["Si", 0.244, 0.7537, 0.0827], ["Si", 0.4972, 0.0001, 0.0806], ["Si", 0.7517, 0.2505, 0.084], ["Si", 0.4973, 0.5006, 0.0816], ["Si", 0.7505, 0.748, 0.0807], ["Si", 0.1243, 0.3814, 0.0386], ["Si", 0.3717, 0.1229, 0.037], ["Si", 0.1222, 0.8737, 0.0387], ["Si", 0.3619, 0.6234, 0.0432], ["Si", 0.6245, 0.3695, 0.0439], ["Si", 0.879, 0.1323, 0.0429], ["Si", 0.6232, 0.871, 0.0402], ["Si", 0.8732, 0.6217, 0.0388], ["Si", 0.9823, 0.2722, 0.9982], ["Si", 0.2705, 0.9682, 0.9957], ["Si", 0.0136, 0.7317, 0.9972], ["Si", 0.223, 0.5308, 0.996], ["Si", 0.5308, 0.2254, 0.0008], ["Si", 0.7317, 0.0284, 0.0051], ["Si", 0.4713, 0.7582, 0.0032], ["Si", 0.7668, 0.4666, 0.0016], ["Ge", 0.6333, 0.6343, 0.9416], ["O", 0.258, 0.2525, 0.58], ["N", 0.5954, 0.5926, 0.7047], ["O", 0.1437, 0.3469, 0.731], ["O", 0.6817, 0.679, 0.6237], ["Ge", 0.2428, 0.7601, 0.8584], ["O", 0.2318, 0.9023, 0.6699], ["O", 0.0073, 0.3338, 0.5913], ["N", 0.7429, 0.034, 0.8315], ["O", 0.8612, 0.1227, 0.596], ["O", 0.9788, 0.951, 0.8077], ["Ge", 0.3027, 0.366, 0.7399], ["Ge", 0.4708, 0.6869, 0.6959], ["O", 0.2466, 0.6178, 0.8934], ["O", 0.4036, 0.0855, 0.6956], ["O", 0.0071, 0.0619, 0.4494], ["O", 0.4319, 0.9933, 0.5313], ["O", 0.8739, 0.3707, 0.9875], ["Ge", 0.7359, 0.8181, 0.7363], ["O", 0.4107, 0.3381, 0.5237], ["Ge", 0.4794, 0.2596, 0.9124], ["N", 0.5471, 0.8488, 0.8275], ["O", 0.1692, 0.7523, 0.807], ["O", 0.6896, 0.3383, 0.725], ["O", 0.6984, 0.4994, 0.959], ["O", 0.7927, 0.222, 0.461], ["O", 0.1549, 0.2116, 0.6546], ["Ge", 0.073, 0.2501, 0.9043], ["O", 0.8819, 0.8802, 0.4196], ["O", 0.9657, 0.1875, 0.5219], ["Ge", 0.059, 0.5067, 0.4964], ["O", 0.7962, 0.9944, 0.4992], ["O", 0.142, 0.5954, 0.7469], ["O", 0.7872, 0.7497, 0.8412], ["Ge", 0.8897, 0.115, 0.4822], ["N", 0.9622, 0.7758, 0.9497], ["O", 0.7361, 0.0372, 0.6614], ["N", 0.6257, 0.1174, 0.9865], ["O", 0.9026, 0.4554, 0.7475], ["O", 0.4883, 0.3081, 0.9622], ["O", 0.1007, 0.8429, 0.7352], ["Ge", 0.1138, 0.9578, 0.6992], ["O", 0.1707, 0.3729, 0.8921], ["O", 0.1344, 0.6311, 0.5178], ["O", 0.9783, 0.5568, 0.9012], ["Ge", 0.2757, 0.3178, 0.4982], ["Ge", 0.4962, 0.0271, 0.5767], ["O", 0.6171, 0.6258, 0.8898], ["Ge", 0.4348, 0.1041, 0.7465], ["O", 0.3603, 0.6693, 0.8258], ["O", 0.4919, 0.6689, 0.9633], ["O", 0.2483, 0.2279, 0.4568], ["Ge", 0.9553, 0.4584, 0.8603], ["O", 0.4976, 0.7562, 0.5039], ["Ge", 0.6128, 0.6597, 0.4855], ["O", 0.6059, 0.5927, 0.8061], ["O", 0.3488, 0.6307, 0.6658], ["Ge", 0.5042, 0.7131, 0.7994], ["O", 0.6546, 0.5447, 0.5209], ["O", 0.2515, 0.8715, 0.5064], ["Ge", 0.8184, 0.8516, 0.941], ["N", 0.1237, 0.6353, 0.9745], ["Ge", 0.8598, 0.0667, 0.6939], ["O", 0.2944, 0.463, 0.9593], ["Ge", 0.2703, 0.6275, 0.7776], ["O", 0.4386, 0.4265, 0.6105], ["O", 0.7746, 0.3467, 0.559], ["Ge", 0.4111, 0.8882, 0.4884], ["O", 0.9859, 0.8289, 0.5041], ["O", 0.9469, 0.3042, 0.8765], ["O", 0.1927, 0.4563, 0.6323], ["O", 0.0479, 0.4941, 0.8184], ["O", 0.4853, 0.8448, 0.6862], ["Ge", 0.148, 0.312, 0.6138], ["O", 0.3677, 0.144, 0.9145], ["Ge", 0.0029, 0.5526, 0.7706], ["Ge", 0.8504, 0.0375, 0.7882], ["O", 0.8028, 0.4821, 0.8448], ["O", 0.8701, 0.3696, 0.4125], ["O", 0.809, 0.7477, 0.6942], ["Ge", 0.8259, 0.8368, 0.4985], ["O", 0.9856, 0.9929, 0.67], ["O", 0.8174, 0.4885, 0.6681], ["Ge", 0.6357, 0.1607, 0.8452], ["O", 0.0438, 0.2271, 0.9557], ["N", 0.9159, 0.2333, 0.695], ["Ge", 0.8981, 0.2452, 0.5658], ["N", 0.3131, 0.9153, 0.8655], ["Ge", 0.3832, 0.9534, 0.666], ["O", 0.3813, 0.3913, 0.4275], ["Ge", 0.6887, 0.2413, 0.7659], ["O", 0.1062, 0.7906, 0.8854], ["Ge", 0.2574, 0.0333, 0.9022], ["O", 0.6382, 0.1411, 0.414], ["O", 0.4052, 0.7072, 0.7537], ["O", 0.7212, 0.902, 0.9021], ["O", 0.3761, 0.9825, 0.7769], ["Ge", 0.7093, 0.6082, 0.8465], ["O", 0.6396, 0.2893, 0.8135], ["O", 0.5177, 0.1884, 0.5836], ["Ge", 0.7878, 0.7314, 0.588], ["O", 0.6258, 0.2199, 0.8942], ["Ge", 0.8353, 0.3794, 0.706], ["O", 0.8334, 0.9773, 0.9725], ["O", 0.0726, 0.4899, 0.4447], ["O", 0.398, 0.9799, 0.6152], ["O", 0.9321, 0.6984, 0.7785], ["Ge", 0.0355, 0.8229, 0.7817], ["N", 0.828, 0.9705, 0.7386], ["O", 0.9031, 0.4873, 0.5021], ["O", 0.6418, 0.9659, 0.5848], ["O", 0.1277, 0.1127, 0.884], ["O", 0.8667, 0.5938, 0.5766], ["O", 0.4266, 0.3972, 0.8886], ["Ge", 0.4115, 0.304, 0.5774], ["O", 0.3754, 0.3867, 0.6934], ["O", 0.1333, 0.0943, 0.7275], ["N", 0.7425, 0.7417, 0.4613], ["Ge", 0.1332, 0.7745, 0.4928], ["O", 0.1437, 0.7294, 0.4419], ["O", 0.3684, 0.2395, 0.7636], ["O", 0.2127, 0.9862, 0.9507], ["O", 0.718, 0.7489, 0.9653], ["Ge", 0.0694, 0.6758, 0.9213], ["Ge", 0.7004, 0.8829, 0.8502], ["O", 0.1482, 0.3864, 0.5175], ["O", 0.3309, 0.4767, 0.7773], ["O", 0.8431, 0.1962, 0.7777], ["Ge", 0.7749, 0.9978, 0.6115], ["Ge", 0.7954, 0.497, 0.5411], ["O", 0.4986, 0.9997, 0.4597], ["Ge", 0.3422, 0.4765, 0.6509], ["O", 0.4829, 0.1062, 0.8421], ["O", 0.742, 0.7749, 0.5391], ["Ge", 0.7224, 0.6233, 0.6726], ["O", 0.8626, 0.8625, 0.6064], ["O", 0.3777, 0.8659, 0.9883], ["O", 0.5466, 0.5675, 0.4473], ["Ge", 0.4256, 0.9656, 0.8272], ["Ge", 0.2931, 0.4663, 0.9067], ["O", 0.5949, 0.1127, 0.7544], ["Ge", 0.0831, 0.2269, 0.7018], ["O", 0.3669, 0.8278, 0.4365]]}, "structure_after_r2scan": {"lattice_angstrom": [[10.88, 0.0, 0.0], [0.0, 10.88, 0.0], [0.0, 0.0, 33.212]], "sites_fractional": [["Si", 0.9773, 0.9906, 0.4065], ["Si", 0.2882, 0.2789, 0.41], ["Si", 0.9812, 0.4608, 0.4056], ["Si", 0.2549, 0.7674, 0.4114], ["Si", 0.5371, 0.0318, 0.4137], ["Si", 0.76, 0.246, 0.4126], ["Si", 0.4853, 0.4922, 0.4098], ["Si", 0.7777, 0.7723, 0.4111], ["Si", 0.1325, 0.366, 0.3672], ["Si", 0.3864, 0.1266, 0.3712], ["Si", 0.1315, 0.8877, 0.3685], ["Si", 0.3666, 0.6264, 0.3696], ["Si", 0.6286, 0.3773, 0.371], ["Si", 0.8711, 0.1265, 0.365], ["Si", 0.6246, 0.8741, 0.3718], ["Si", 0.8818, 0.6247, 0.3709], ["Si", 0.0025, 0.2471, 0.3267], ["Si", 0.256, 0.009, 0.3282], ["Si", 0.0044, 0.7533, 0.3292], ["Si", 0.2498, 0.4999, 0.3274], ["Si", 0.5044, 0.2542, 0.3288], ["Si", 0.7458, 0.9959, 0.3277], ["Si", 0.4987, 0.75, 0.3297], ["Si", 0.7513, 0.5034, 0.3293], ["Si", 0.125, 0.125, 0.2866], ["Si", 0.375, 0.375, 0.2866], ["Si", 0.125, 0.625, 0.2866], ["Si", 0.375, 0.875, 0.2866], ["Si", 0.625, 0.125, 0.2866], ["Si", 0.875, 0.375, 0.2866], ["Si", 0.625, 0.625, 0.2866], ["Si", 0.875, 0.875, 0.2866], ["Si", 0.0, 0.0, 0.2457], ["Si", 0.25, 0.25, 0.2457], ["Si", 0.0, 0.5, 0.2457], ["Si", 0.25, 0.75, 0.2457], ["Si", 0.5, 0.0, 0.2457], ["Si", 0.75, 0.25, 0.2457], ["Si", 0.5, 0.5, 0.2457], ["Si", 0.75, 0.75, 0.2457], ["Si", 0.125, 0.375, 0.2047], ["Si", 0.375, 0.125, 0.2047], ["Si", 0.125, 0.875, 0.2047], ["Si", 0.375, 0.625, 0.2047], ["Si", 0.625, 0.375, 0.2047], ["Si", 0.875, 0.125, 0.2047], ["Si", 0.625, 0.875, 0.2047], ["Si", 0.875, 0.625, 0.2047], ["Si", 0.0, 0.25, 0.1638], ["Si", 0.25, 0.0, 0.1638], ["Si", 0.0, 0.75, 0.1638], ["Si", 0.25, 0.5, 0.1638], ["Si", 0.5, 0.25, 0.1638], ["Si", 0.75, 0.0, 0.1638], ["Si", 0.5, 0.75, 0.1638], ["Si", 0.75, 0.5, 0.1638], ["Si", 0.125, 0.125, 0.1228], ["Si", 0.375, 0.375, 0.1228], ["Si", 0.125, 0.625, 0.1228], ["Si", 0.375, 0.875, 0.1228], ["Si", 0.625, 0.125, 0.1228], ["Si", 0.875, 0.375, 0.1228], ["Si", 0.625, 0.625, 0.1228], ["Si", 0.875, 0.875, 0.1228], ["Si", 0.0015, 0.0, 0.0813], ["Si", 0.2484, 0.2507, 0.0796], ["Si", 0.9987, 0.5005, 0.0813], ["Si", 0.2457, 0.7524, 0.0825], ["Si", 0.4971, 0.9994, 0.0806], ["Si", 0.7521, 0.2497, 0.084], ["Si", 0.4974, 0.501, 0.0817], ["Si", 0.7498, 0.7478, 0.0807], ["Si", 0.1238, 0.3802, 0.0384], ["Si", 0.3687, 0.1218, 0.0375], ["Si", 0.1213, 0.8728, 0.039], ["Si", 0.364, 0.6229, 0.0421], ["Si", 0.6237, 0.3693, 0.0442], ["Si", 0.879, 0.1307, 0.0426], ["Si", 0.6227, 0.8702, 0.0399], ["Si", 0.8709, 0.6194, 0.0385], ["Si", 0.9814, 0.2711, 0.9987], ["Si", 0.2692, 0.9666, 0.9966], ["Si", 0.0134, 0.7299, 0.9985], ["Si", 0.2237, 0.5286, 0.9968], ["Si", 0.5269, 0.2248, 0.0024], ["Si", 0.7301, 0.0274, 0.005], ["Si", 0.4713, 0.7598, 0.0021], ["Si", 0.766, 0.4624, 0.0016], ["Ge", 0.6336, 0.6304, 0.9422], ["O", 0.2583, 0.2438, 0.5805], ["N", 0.6018, 0.5822, 0.7045], ["O", 0.1492, 0.3375, 0.7313], ["O", 0.6882, 0.6692, 0.6236], ["Ge", 0.2456, 0.7487, 0.8605], ["O", 0.2361, 0.8919, 0.6709], ["O", 0.0097, 0.328, 0.5915], ["N", 0.7453, 0.0226, 0.8337], ["O", 0.8602, 0.1196, 0.5976], ["O", 0.9831, 0.9414, 0.8097], ["Ge", 0.3085, 0.3541, 0.7403], ["Ge", 0.4756, 0.6763, 0.6978], ["O", 0.2573, 0.6119, 0.8933], ["O", 0.4097, 0.0735, 0.6964], ["O", 0.0069, 0.0613, 0.4493], ["O", 0.4381, 0.9839, 0.5318], ["O", 0.8734, 0.3684, 0.9861], ["Ge", 0.7525, 0.7984, 0.7381], ["O", 0.4149, 0.3255, 0.5244], ["Ge", 0.4802, 0.251, 0.9143], ["N", 0.5495, 0.8391, 0.8269], ["O", 0.1733, 0.7424, 0.8086], ["O", 0.695, 0.3285, 0.7271], ["O", 0.6914, 0.4927, 0.9597], ["O", 0.7929, 0.2205, 0.461], ["O", 0.1551, 0.2021, 0.6549], ["Ge", 0.0758, 0.2451, 0.9053], ["O", 0.8816, 0.8801, 0.4189], ["O", 0.9636, 0.1833, 0.5226], ["Ge", 0.0615, 0.5032, 0.4962], ["O", 0.7949, 0.9918, 0.4987], ["O", 0.1476, 0.5863, 0.7474], ["O", 0.7912, 0.7425, 0.8403], ["Ge", 0.889, 0.1125, 0.4822], ["N", 0.9627, 0.778, 0.9508], ["O", 0.7423, 0.0274, 0.6633], ["N", 0.6228, 0.1179, 0.9876], ["O", 0.9095, 0.4469, 0.7477], ["O", 0.4828, 0.3051, 0.9632], ["O", 0.1104, 0.8352, 0.7378], ["Ge", 0.12, 0.9473, 0.701], ["O", 0.1662, 0.3748, 0.8934], ["O", 0.1328, 0.6296, 0.5178], ["O", 0.9739, 0.5571, 0.9008], ["Ge", 0.2816, 0.3145, 0.4975], ["Ge", 0.4984, 0.0172, 0.5776], ["O", 0.6246, 0.6184, 0.8898], ["Ge", 0.44, 0.092, 0.7475], ["O", 0.3641, 0.6585, 0.8256], ["O", 0.4914, 0.676, 0.9606], ["O", 0.25, 0.2245, 0.4562], ["Ge", 0.9627, 0.4523, 0.8612], ["O", 0.4988, 0.7508, 0.5029], ["Ge", 0.6156, 0.6562, 0.4849], ["O", 0.6119, 0.5825, 0.8063], ["O", 0.3532, 0.6185, 0.6682], ["Ge", 0.5078, 0.7005, 0.8007], ["O", 0.6586, 0.5416, 0.5204], ["O", 0.2533, 0.8682, 0.5059], ["Ge", 0.8157, 0.8465, 0.9428], ["N", 0.1222, 0.6326, 0.975], ["Ge", 0.8652, 0.0541, 0.6963], ["O", 0.2958, 0.4612, 0.9599], ["Ge", 0.2751, 0.6162, 0.7786], ["O", 0.4407, 0.4174, 0.6108], ["O", 0.7754, 0.3442, 0.5602], ["Ge", 0.4129, 0.8836, 0.4879], ["O", 0.9871, 0.8309, 0.504], ["O", 0.9501, 0.2978, 0.8767], ["O", 0.196, 0.4474, 0.6333], ["O", 0.0561, 0.4863, 0.819], ["O", 0.4893, 0.8333, 0.6867], ["Ge", 0.1494, 0.3042, 0.6145], ["O", 0.3775, 0.1277, 0.9154], ["Ge", 0.0089, 0.5437, 0.7715], ["Ge", 0.8525, 0.0248, 0.7907], ["O", 0.8133, 0.4764, 0.8419], ["O", 0.8687, 0.3672, 0.4118], ["O", 0.8179, 0.7354, 0.6934], ["Ge", 0.8268, 0.8344, 0.4988], ["O", 0.9904, 0.9802, 0.6722], ["O", 0.821, 0.4753, 0.6685], ["Ge", 0.6384, 0.1503, 0.8474], ["O", 0.0447, 0.2221, 0.9564], ["N", 0.9201, 0.2213, 0.6969], ["Ge", 0.8976, 0.241, 0.5668], ["N", 0.314, 0.9057, 0.8663], ["Ge", 0.3875, 0.9422, 0.6667], ["O", 0.3807, 0.3907, 0.4274], ["Ge", 0.6931, 0.2299, 0.7676], ["O", 0.1072, 0.781, 0.8857], ["Ge", 0.2597, 0.0252, 0.9034], ["O", 0.6392, 0.1397, 0.4133], ["O", 0.4113, 0.6946, 0.7538], ["O", 0.711, 0.8842, 0.9038], ["O", 0.3789, 0.9717, 0.7776], ["Ge", 0.7164, 0.599, 0.8468], ["O", 0.6453, 0.2778, 0.8151], ["O", 0.5179, 0.1783, 0.5848], ["Ge", 0.7921, 0.7269, 0.5881], ["O", 0.6269, 0.2124, 0.8956], ["Ge", 0.8397, 0.3684, 0.7072], ["O", 0.8262, 0.9798, 0.9702], ["O", 0.0726, 0.4862, 0.4444], ["O", 0.4001, 0.9685, 0.6159], ["O", 0.9376, 0.6906, 0.7781], ["Ge", 0.0417, 0.8141, 0.784], ["N", 0.8341, 0.9561, 0.7408], ["O", 0.9071, 0.4758, 0.5026], ["O", 0.644, 0.9577, 0.5874], ["O", 0.1363, 0.1119, 0.8837], ["O", 0.8729, 0.5918, 0.5752], ["O", 0.4236, 0.3833, 0.8884], ["Ge", 0.412, 0.2939, 0.5783], ["O", 0.3796, 0.3722, 0.6933], ["O", 0.1412, 0.0854, 0.728], ["N", 0.7451, 0.7393, 0.4613], ["Ge", 0.1333, 0.7728, 0.4929], ["O", 0.1423, 0.7277, 0.4419], ["O", 0.3747, 0.2284, 0.764], ["O", 0.2079, 0.9835, 0.9515], ["O", 0.7233, 0.7379, 0.9674], ["Ge", 0.0643, 0.6736, 0.9233], ["Ge", 0.6999, 0.8707, 0.8518], ["O", 0.1576, 0.3875, 0.5172], ["O", 0.337, 0.4661, 0.7769], ["O", 0.8472, 0.1822, 0.7786], ["Ge", 0.7784, 0.9917, 0.613], ["Ge", 0.7982, 0.4929, 0.541], ["O", 0.4976, 0.9982, 0.4593], ["Ge", 0.3459, 0.4658, 0.6518], ["O", 0.4864, 0.0963, 0.8415], ["O", 0.7436, 0.7731, 0.5397], ["Ge", 0.7284, 0.6123, 0.6726], ["O", 0.8674, 0.8578, 0.6066], ["O", 0.3792, 0.8687, 0.9873], ["O", 0.5517, 0.5629, 0.4464], ["Ge", 0.4268, 0.9552, 0.8284], ["Ge", 0.2957, 0.4602, 0.9077], ["O", 0.6003, 0.1018, 0.7547], ["Ge", 0.0876, 0.2172, 0.7027], ["O", 0.3676, 0.8237, 0.4364]]}, "definitions": "The barrier for holes is the channel's valence edge less the insulator's, and that for electrons is the insulator's conduction edge less the channel's. By our own rule, the glass's valence edge passes over one filled level for every 20 anions, which in oxides usually puts it 0.2 to 0.7 eV under the highest, and with nitrogen can put it further. Its conduction edge passes over up to as many empty levels that are spread over fewer than ten atoms.", "notes_on_the_results": {"why_null": "Most of this design's stacks have no gap, so charge can cross their interfaces and pin the line-up. The mean barriers are left null, as are those of each stack with no gap."}, "run_times": ["r²SCAN and HSE06 on the channel's crystal in our DFT code (8 atoms): 26 s on 16 vCPUs (Intel Xeon).", "melt, quench and vibrations of the glass with PET-MAD, 6 runs (116 atoms): 1,190 to 2,680 s each on 4 vCPUs (AMD EPYC, Intel Xeon).", "r²SCAN relaxation of the glass in our DFT code, 6 runs (116 atoms): 173 to 667 s each on 16 vCPUs (AMD EPYC).", "levels of the glass in our DFT code, once with HSE06 and twice with dielectric-dependent PBE0, 6 runs (116 atoms): 464 to 934 s each on 16 vCPUs (AMD EPYC).", "melt and quench of the insulator on the channel with PET-MAD, 10 runs (231 atoms): 1,134 to 1,580 s each on 16 vCPUs (AMD EPYC).", "r²SCAN relaxation of the stack in our DFT code, 10 runs (231 atoms): 159 to 638 s each on 16 vCPUs (AMD EPYC, Intel Xeon)."]}